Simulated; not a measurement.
{"formula": "Hf3TiBi4", "space_group": "Pmmn", "property": "orbital make-up of the electronic states", "method": {"name": "r²SCAN+rVV10, with Löwdin's projections of the states", "program": "our DFT code", "known_error": "In our tests on 61 crystals, our DFT code and VASP agreed within 0.05 eV on a centre and 1 point on a share nine times in ten, but another choice of orbitals often changes a share by 10 to 60% of itself, and typically moves a centre by 0.1 eV, or by 0.3 for an early metal's d and 0.7 for a metal's p."}, "notes": ["Our DFT code projects the states on free atoms' orbitals, made orthogonal by Löwdin's method, and our own script averages over energy, so counts and shares are approximate.", "A shell's centre is the mean energy of the middle 80% of its filled states, over all its element's atoms, and its marks are the means around their 10% and 90% points. Its count includes its share of the bonds, so a formally empty shell has one too.", "Energies are from the Fermi level, and states are counted down to −17 eV. A shell may have gaps between its marks, so its centre is a mean and needn't be a level. Weight in a distant band can pull a mark far out, and the centre too.", "Densities of states are of both spins, and are converged to about 5%, except beside narrow peaks and in dips. Those at the Fermi level are averaged over about 0.1 eV, so beside a steep edge they take in its tail.", "The rest of the states lies in shells that aren't named, such as most elements' outer s, or in no orbital, as between the atoms. Most metals' empty p shells aren't projected on, so their neighbours' counts and shares take in part of that weight.", "These states are calculated without spin–orbit coupling, which would split Bi 6p and Hf 5d."], "structure": {"origin_choice": 2, "cell": {"a": 5.267, "b": 10.488, "c": 7.526}, "sites": [["Hf", "2a", 0.25, 0.25, 0.1142], ["Hf", "4e", 0.25, 0.5019, 0.8885], ["Ti", "2b", 0.25, 0.75, 0.0996], ["Bi", "2a", 0.25, 0.25, 0.7062], ["Bi", "2b", 0.25, 0.75, 0.6959], ["Bi", "4e", 0.25, 0.5088, 0.2993]], "relaxed_in": "r²SCAN+rVV10", "starting_structure": "a calculated one from the Alexandria database"}, "values": {"filled_shells": {"Hf 5d": {"electrons_per_atom": 3.1, "centre_eV": -1.57, "lower_mark_eV": -6.0, "upper_mark_eV": -0.3}, "Ti 3d": {"electrons_per_atom": 2.9, "centre_eV": -0.96, "lower_mark_eV": -3.3, "upper_mark_eV": -0.2}, "Bi 6s": {"electrons_per_atom": 1.7, "centre_eV": -10.68, "lower_mark_eV": -11.7, "upper_mark_eV": -6.1}, "Bi 6p": {"electrons_per_atom": 3.4, "centre_eV": -2.4, "lower_mark_eV": -4.5, "upper_mark_eV": -0.6}}, "states_at_the_fermi_level_per_eV_per_atom": 0.62, "mean_states_per_eV_per_atom_in_ranges_from_the_fermi_level": {"−1.5 to 0 eV": 1.03, "−0.3 to 0 eV": 0.8, "0 to 0.3 eV": 0.49, "0 to 1.5 eV": 0.45}, "shares_at_the_fermi_level_percent": {"Hf 5d": 38, "Bi 6p": 31, "Ti 3d": 24, "Bi 6s": 3, "the rest": 4}, "states_at_the_fermi_level_per_eV_per_atom_of_its_element": {"Hf 5d": 0.63, "Ti 3d": 1.19, "Bi 6s": 0.031, "Bi 6p": 0.38}}, "ground_state": {"method": "r²SCAN+rVV10", "program": "our DFT code", "energy_above_hull_meV_per_atom": 48, "magnetic_order": "none"}, "notes_on_the_results": {"notes": ["Within 1.5 eV of the Fermi level the density of states, per eV and atom and averaged over about 0.1 eV, is highest (2.05) at −0.50 eV. It stays above half of that from −0.68 to −0.33 eV. Within 1.5 eV of the Fermi level it is lowest (0.30) at +0.80 eV."]}, "run_times": {"this_property": ["Our DFT code, r²SCAN+rVV10 single point with density of states (16 atoms, 140 k-points, 819-point k-mesh for the density of states): 2.3 min on 16 vCPUs (Intel Xeon)."]}}